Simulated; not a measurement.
{"title": "On α-AlF₃(01-12) with one added AlF₃ unit, one Al atom takes 3 H in exchange for the surface's halide", "sort": "ligand exchange", "process": "A model of a step in thermal atomic layer etching. Materials and reagents are varied systematically, so this pair needn't be a known or workable etch.", "surface": "α-AlF₃(01-12) with one added AlF₃ unit. The reacting atom is the added Al. It starts with 5 F as neighbours, of which 1 F is terminal.", "notation": "Each energy is that of its equation's right side less the left, so it's negative where energy is released. What isn't in square brackets is a gas.", "series": [{"series": "On fluorides and fluorinated surfaces, a metal atom takes 3 H in exchange for the surface's halide", "what_changes": "the surface", "here": "α-AlF₃(01-12) with one added AlF₃ unit"}, {"series": "On surfaces of AlF₃, a metal atom takes 3 H in exchange for the surface's halide", "what_changes": "the face or the site", "here": "α-AlF₃(01-12) with one added AlF₃ unit"}, {"series": "On α-AlF₃(01-12) with one added AlF₃ unit, one Al atom takes 3 of an anionic ligand in exchange for the surface's halide", "what_changes": "the ligand", "here": "H"}, {"series": "On α-AlF₃(01-12) with one added AlF₃ unit, one Al atom takes one H after another", "what_changes": "their number", "here": 3}, {"series": "On fluorides and fluorinated surfaces, a metal atom takes as many H as its valence", "what_changes": "the surface", "here": "α-AlF₃(01-12) with one added AlF₃ unit"}], "method": {"slab": "The slab was cut from the crystal, at r²SCAN+rVV10's lattice, as a stoichiometric and nonpolar one whose ending the learned potential PET-MAD chose. Both its sides were relaxed in r²SCAN+rVV10 before its lowest atoms were held. One formula unit was then put on top, in the lowest place that the potential found, as a model of a rough surface. For this record DFT relaxed all but the 56 held atoms of the slab's 196 (Al₄₉F₁₄₇), in a periodic cell of 13.87 by 13.87 Å at 88° (1.92 nm²) that is 32.5 Å high.", "dft": "Plane-wave PAW DFT in our DFT code, with a cutoff of 570 eV (around which the plane waves fade out), the Γ point alone, Gaussian smearing of 0.02 eV and a dipole correction. Each gas is one molecule in a box, at the same cutoff. Structures were converged on r²SCAN+rVV10's own forces, to 0.03 eV/Å unless a doubt says otherwise, by our optimiser, in which a learned potential only chooses the next point. Each energy is then a single point with a search for lower electronic states, magnetic ones included. The values in HSE06-D3(BJ), rev-vdW-DF2, RPBE and ωB97M-V are such single points on r²SCAN+rVV10's structures, and not those methods' own minima or saddles. RPBE has no dispersion term, so can put a state that dispersion binds, as it does a large adsorbed molecule, far too high.", "search": "Each changed surface was searched with the potential PET-MAD-S 1.6, learned from r²SCAN without spin, with D3(BJ) added, in 432 to 480 relaxations from random starts, short hot dynamics, ligands placed anew and hops of anions. Only forms in which every ligand is whole and bonded to the reacting atom, and no other metal atom has moved by over 1.6 Å, were counted. Those counts include a deeper search, from new starts and with more moves of anions, for the surface with 2 H on its Al atom and 2 F fewer, the surface with 3 H on its Al atom and 3 F fewer and the surface without its Al atom and 3 F. The vacancy was also searched without the limit on moves, which gained 0.1 eV at most. Molecules' shapes and spins were searched with the learned potential OrbMol-v2. DFT relaxed the lowest one or few of each, and its own lowest is given. A lower form may exist.", "crystal": "The bulk crystal is AlF₃ in the space group R-3c, relaxed in r²SCAN+rVV10, with a 5×5×5 mesh of k-points."}, "known_errors": ["This sort missed our check against the temperatures at which chlorosilanes and TiCl₄ begin to etch fluoride powders, which tests only an order. Over 17 cases, the energy of an atom's whole removal from one flat face in r²SCAN+rVV10 put 28 of 38 like pairs (74%) in the measured order, where the mark was 75% and chance gives 50%. Those cases rest on seven slabs, and no other ligand or sort of surface was tested.", "A search with twice the effort and another seed led DFT to a form of one of the changed surfaces over 0.1 eV lower in 11 of 46 repeated cases (by up to 1.33 eV). Those repeats were made without any deeper search. On halides, slabs with 1.5 to 2.1 times the atoms changed 12 cases' energies by 0.076 eV on average (2.1% of their mean size), and by at most 0.22. VASP, on the same structures and where it found the same total moments, changed 26 cases' energies by 0.035 eV on average (1.3% of their mean size), and by at most 0.18. A finer k-mesh changed 24 cases' energies by 0.007 eV on average (0.2% of their mean size), and by at most 0.08.", "With two or more ligands on the atom, one search alone can miss a far lower form. ", "Molecules and crystals passed our check of the changes between like cases, against measured or tabulated enthalpies, which include the vibrations that these energies lack. r²SCAN+rVV10's mean errors, with their shares of the enthalpies' mean size, were 0.17 eV (5%) for 19 sublimations of halides, 0.10 eV (9%) for 13 gaseous dimers and adducts, 0.31 eV (33%) for 9 gas reactions that each exchange two to four F for Cl (half of it from InF₃ alone) and 0.33 eV (35%) for 4 reactions that form gaseous acetylacetonates. In the first two groups its values mostly lie above the enthalpies. On r²SCAN+rVV10's structures the four shares were 4, 8, 50 and 52% in HSE06-D3(BJ); 11, 10, 39 and 46% in rev-vdW-DF2; 43, 42, 41 and 53% in RPBE; 4, 5, 35 and 24% in ωB97M-V.", "Energies are electronic ones, extrapolated to no smearing, with no zero-point, thermal or entropy terms and no spin–orbit coupling. They hold for this slab and coverage, and the slab's size wasn't varied for this case.", "These are differences between minima. No barrier was calculated, nor any decomposition of the ligands, and each gas is the one written molecule, though some would condense or form larger ones."], "values": [{"quantity": "energy to take up the last ligand from its acid", "definition": "[the surface with 2 H on its Al atom and 2 F fewer] + H₂ → [the surface with 3 H on its Al atom and 3 F fewer] + HF", "eV": {"r²SCAN+rVV10": 2.37, "HSE06-D3(BJ)": 2.11, "rev-vdW-DF2": 2.2, "RPBE": 1.95, "ωB97M-V": 2.3}, "agreement": "The 4 methods with dispersion agree on the sign, and span 0.26 eV, or 11% of r²SCAN+rVV10's value. RPBE, without dispersion, has the same sign as r²SCAN+rVV10."}, {"quantity": "energy for the atom to leave with its ligands", "definition": "[the surface with 3 H on its Al atom and 3 F fewer] → [the surface without its Al atom and 3 F] + AlH₃", "eV": {"r²SCAN+rVV10": 2.4, "HSE06-D3(BJ)": 2.27, "rev-vdW-DF2": 2.03, "RPBE": 1.31, "ωB97M-V": 2.2}, "agreement": "The 4 methods with dispersion agree on the sign, and span 0.37 eV, or 15% of r²SCAN+rVV10's value. RPBE, without dispersion, has the same sign as r²SCAN+rVV10."}, {"quantity": "energy for the atom to leave as its plain halide", "definition": "[the starting surface] → [the surface without its Al atom and 3 F] + AlF₃", "eV": {"r²SCAN+rVV10": 3.51, "HSE06-D3(BJ)": 3.19, "rev-vdW-DF2": 2.85, "RPBE": 1.82, "ωB97M-V": 3.32}, "agreement": "The 4 methods with dispersion agree on the sign, and span 0.66 eV, or 19% of r²SCAN+rVV10's value. RPBE, without dispersion, has the same sign as r²SCAN+rVV10."}, {"quantity": "energy of the whole removal from this site", "definition": "[the starting surface] + 3 H₂ → [the surface without its Al atom and 3 F] + AlH₃ + 3 HF", "eV": {"r²SCAN+rVV10": 8.86, "HSE06-D3(BJ)": 8.01, "rev-vdW-DF2": 7.96, "RPBE": 6.61, "ωB97M-V": 8.37}, "agreement": "The 4 methods with dispersion agree on the sign, and span 0.90 eV, or 10% of r²SCAN+rVV10's value. RPBE, without dispersion, has the same sign as r²SCAN+rVV10."}, {"quantity": "energy of the whole removal from the bulk crystal", "definition": "[one Al atom's share of the bulk crystal] + 3 H₂ → AlH₃ + 3 HF", "eV": {"r²SCAN+rVV10": 8.78, "HSE06-D3(BJ)": 7.95, "rev-vdW-DF2": 7.94, "RPBE": 6.61, "ωB97M-V": 8.31}, "agreement": "The 4 methods with dispersion agree on the sign, and span 0.84 eV, or 10% of r²SCAN+rVV10's value. RPBE, without dispersion, has the same sign as r²SCAN+rVV10."}, {"quantity": "dimerisation energy of the product", "definition": "2 AlH₃ → (AlH₃)₂", "eV": {"r²SCAN+rVV10": -1.8, "HSE06-D3(BJ)": -1.74, "rev-vdW-DF2": -1.59, "RPBE": -1.48, "ωB97M-V": -1.58}, "agreement": "The 4 methods with dispersion agree on the sign, and span 0.22 eV, or 12% of r²SCAN+rVV10's value. RPBE, without dispersion, has the same sign as r²SCAN+rVV10."}, {"quantity": "energy to take up the last ligand from another reagent", "definition": "[the surface with 2 H on its Al atom and 2 F fewer] + SiH₄ → [the surface with 3 H on its Al atom and 3 F fewer] + SiH₃F", "eV": {"r²SCAN+rVV10": 1.22, "HSE06-D3(BJ)": 1.11, "rev-vdW-DF2": 1.1, "RPBE": 0.98, "ωB97M-V": 1.2}, "agreement": "The 4 methods with dispersion agree on the sign, and span 0.12 eV, or 10% of r²SCAN+rVV10's value. RPBE, without dispersion, has the same sign as r²SCAN+rVV10."}, {"quantity": "energy of the whole removal from this site by that reagent", "definition": "[the starting surface] + 3 SiH₄ → [the surface without its Al atom and 3 F] + AlH₃ + 3 SiH₃F", "eV": {"r²SCAN+rVV10": 5.39, "HSE06-D3(BJ)": 5.01, "rev-vdW-DF2": 4.66, "RPBE": 3.7, "ωB97M-V": 5.06}, "agreement": "The 4 methods with dispersion agree on the sign, and span 0.73 eV, or 14% of r²SCAN+rVV10's value. RPBE, without dispersion, has the same sign as r²SCAN+rVV10."}], "notes": ["In the search for the surface with 2 H on its Al atom and 2 F fewer, the learned potential met a form 0.21 eV below its own lowest, in which a ligand was no longer bonded to the reacting atom, and which DFT didn't calculate. That form was passed over, so the state may be metastable.", "In the search for the surface with 3 H on its Al atom and 3 F fewer, the learned potential met a form 1.37 eV below its own lowest, in which a ligand broke up or bonded to another atom than a metal's, and which DFT didn't calculate. That potential is unreliable where electrons pass to such a metal: it put a hydride on ZrF₄ 2.2 eV lower with its H moved to an F, which in r²SCAN+rVV10 is 2.7 eV higher.", "With 3 H, a form with a ligand on a neighbouring atom may lie lower."], "states": {"about": "All of these are r²SCAN+rVV10's, unless a key names another method. An atom's number is its place in the cell, and a bonded neighbour is any atom within about 1.3 times the sum of the covalent radii. A slab's gap and edges are those of the whole thin slab at its k-points, surface states and underside included, so they aren't the material's own. Where a molecule has no bound empty level, its LUMO is a state of its box. The dipole is the whole cell's, and is positive where its positive end is on top. Numbers differ from state to state. Positions are those of the reacting atom, its ligands and their bonded neighbours, or of the atoms around a vacancy, with the vacuum along +z.", "each": [{"state": "the starting surface", "formula": "Al₄₉F₁₄₇", "bonded_neighbours_Å": {"Al193": "F195 1.63, F181 1.83, F196 1.84, F194 1.84, F183 1.85"}, "bonds_that_tie_it_to_the_surface_Å": {"Al193": [1.83, 1.84, 1.84, 1.85]}, "bader_charges_e": {"Al193": 2.64}, "gap_eV": {"r²SCAN+rVV10": 6.67, "HSE06-D3(BJ)": 8.11}, "band_edges_from_the_vacuum_eV": {"r²SCAN+rVV10": {"highest_filled": -9.94, "lowest_empty": -3.27}, "HSE06-D3(BJ)": {"highest_filled": -11.13, "lowest_empty": -3.02}}, "dipole_e_Å": 0.18, "positions_Å": "F181 3.50 0.83 16.38; F183 1.04 3.36 16.57; Al193 2.30 2.06 16.99; F194 1.07 0.82 16.41; F195 2.34 2.02 18.61; F196 3.59 3.25 16.41"}, {"state": "the surface with 2 H on its Al atom and 2 F fewer", "formula": "Al₄₉H₂F₁₄₅", "other_starts_relaxed_by_dft_lie_higher_by_eV": [0.06], "bonded_neighbours_Å": {"Al192": "H196 1.55, H195 1.78, F194 1.86, F193 1.86, F182 1.88"}, "bonds_that_tie_it_to_the_surface_Å": {"Al192": [1.86, 1.86, 1.88]}, "ligands'_bonds_to_metal_atoms_Å": ["H: H195–Al35 1.67, H195–Al192 1.78", "H: H196–Al192 1.55"], "rise_from_its_starting_place_Å": -0.01, "bader_charges_e": {"Al192": 2.5, "H195": -0.78, "H196": -0.72, "sum over the ligands": -1.49}, "gap_eV": {"r²SCAN+rVV10": 5.96, "HSE06-D3(BJ)": 6.87}, "dipole_e_Å": 0.49}, {"state": "the surface with 3 H on its Al atom and 3 F fewer", "formula": "Al₄₉H₃F₁₄₄", "other_starts_relaxed_by_dft_lie_higher_by_eV": [0.02, 0.04, 0.5], "bonded_neighbours_Å": {"Al192": "H196 1.55, H194 1.77, H195 1.81, F193 1.86, F182 1.88"}, "bonds_that_tie_it_to_the_surface_Å": {"Al192": [1.86, 1.88]}, "ligands'_bonds_to_metal_atoms_Å": ["H: H194–Al35 1.67, H194–Al192 1.77", "H: H195–Al34 1.75, H195–Al192 1.81", "H: H196–Al192 1.55"], "rise_from_its_starting_place_Å": -0.06, "bader_charges_e": {"Al192": 2.45, "H194": -0.79, "H195": -0.78, "H196": -0.71, "sum over the ligands": -2.27}, "gap_eV": {"r²SCAN+rVV10": 5.91, "HSE06-D3(BJ)": 6.81}, "band_edges_from_the_vacuum_eV": {"r²SCAN+rVV10": {"highest_filled": -8.87, "lowest_empty": -2.96}, "HSE06-D3(BJ)": {"highest_filled": -9.51, "lowest_empty": -2.7}}, "dipole_e_Å": 0.51, "positions_Å": "Al34 3.98 3.76 14.70; Al35 3.91 0.36 14.72; F182 1.08 3.37 16.57; Al192 2.37 2.05 16.93; F193 1.13 0.78 16.37; H194 3.52 0.88 16.27; H195 3.63 3.20 16.31; H196 2.52 1.98 18.48"}, {"state": "H₂", "formula": "H₂", "bonded_neighbours_Å": {"H1": "H2 0.74"}, "bader_charges_e": {"H1": 0.0, "H2": 0.0}}, {"state": "HF", "formula": "HF", "bonded_neighbours_Å": {"H1": "F2 0.92"}, "bader_charges_e": {"H1": 0.72, "F2": -0.72}}, {"state": "the surface without its Al atom and 3 F", "formula": "Al₄₈F₁₄₄", "bonded_neighbours_Å": {"F180": "Al35 1.66", "F192": "Al45 1.66", "Al45": "F192 1.66, F173 1.84, F169 1.84, F182 1.85, F174 1.86, F168 1.90", "Al34": "F150 1.73, F173 1.76, F149 1.76, F148 1.76, F152 1.76", "Al47": "F146 1.73, F65 1.75, F169 1.76, F145 1.76, F175 1.76", "F182": "Al16 1.76, Al45 1.85", "Al16": "F101 1.73, F102 1.75, F100 1.76, F182 1.76, F103 1.76"}, "gap_eV": {"r²SCAN+rVV10": 6.76, "HSE06-D3(BJ)": 8.2}, "dipole_e_Å": 0.0, "positions_Å": "Al16 -2.95 3.88 14.53; Al34 3.98 3.88 14.53; Al45 0.55 3.86 14.92; Al47 0.38 0.41 14.53; F180 3.59 0.81 16.50; F182 -1.21 4.09 14.41; F192 0.24 4.27 16.49"}, {"state": "AlH₃", "formula": "AlH₃", "bonded_neighbours_Å": {"Al1": "H3 1.58, H2 1.58, H4 1.58"}, "bader_charges_e": {"Al1": 2.27, "H2": -0.76, "H3": -0.76, "H4": -0.76}, "homo_lumo_gap_eV": {"r²SCAN+rVV10": 5.46, "HSE06-D3(BJ)": 6.05}, "positions_Å": "Al1 7.75 8.09 7.79; H2 9.26 8.27 7.39; H3 6.75 7.37 6.80; H4 7.23 8.63 9.19"}, {"state": "AlF₃", "formula": "AlF₃", "bonded_neighbours_Å": {"Al1": "F4 1.63, F3 1.63, F2 1.63"}, "bader_charges_e": {"Al1": 2.6, "F4": -0.87}}, {"state": "(AlH₃)₂", "formula": "Al₂H₆", "bonded_neighbours_Å": {"Al1": "H2 1.57, H3 1.57, H8 1.73, H4 1.73", "Al5": "H7 1.57, H6 1.57, H4 1.73, H8 1.73"}, "bader_charges_e": {"Al1": 2.3, "Al5": 2.3, "H8": -0.83}}, {"state": "SiH₄", "formula": "SiH₄", "bonded_neighbours_Å": {"Si1": "H2 1.48, H4 1.48, H3 1.48, H5 1.48"}, "bader_charges_e": {"Si1": 2.77, "H5": -0.69}}, {"state": "SiH₃F", "formula": "SiH₃F", "bonded_neighbours_Å": {"Si1": "H3 1.48, H2 1.48, H4 1.48, F5 1.60"}, "bader_charges_e": {"Si1": 2.96, "H4": -0.7, "F5": -0.87}}]}, "run_times": ["r²SCAN+rVV10 relaxation in our DFT code, with the learned potential PET-MAD choosing the steps, 9 runs (192 to 196 atoms): 95 to 432 s each on 16 vCPUs (AMD EPYC, Intel Xeon).", "r²SCAN+rVV10 single point in our DFT code, with a search for lower electronic states, 9 runs (192 to 196 atoms): 101 to 215 s each on 16 vCPUs (AMD EPYC, Intel Xeon).", "search for low forms with the learned potential PET-MAD and D3(BJ), 9 runs (192 to 196 atoms): 2,082 to 7,269 s each on 16 vCPUs (AMD EPYC, Intel Xeon).", "search for low forms with the learned potential PET-MAD and D3(BJ) (196 atoms): 4,768 s on 32 vCPUs (AMD EPYC).", "rev-vdW-DF2 single point in our DFT code, with a search for lower electronic states, 5 runs (192 to 196 atoms): 75 to 82 s each on 16 vCPUs (AMD EPYC, AMD EPYC 9R45).", "RPBE single point in our DFT code, with a search for lower electronic states, 5 runs (192 to 196 atoms): 63 to 151 s each on 16 vCPUs (AMD EPYC, Intel Xeon).", "HSE06-D3(BJ) single point in our DFT code, with a search for lower electronic states (196 atoms): 17 s on one H200.", "ωB97M-V single point in our DFT code, with a search for lower electronic states (196 atoms): 52 s on one H200.", "HSE06-D3(BJ) single point in our DFT code, with a search for lower electronic states, 4 runs (192 to 196 atoms): 418 to 858 s each on 16 vCPUs (AMD EPYC, Intel Xeon).", "a run of our DFT code that needed more memory, 2 runs (196 atoms): 484 to 1,074 s each on 16 vCPUs (AMD EPYC, Intel Xeon).", "ωB97M-V single point in our DFT code, with a search for lower electronic states, 2 runs (196 atoms): 1,602 to 3,423 s each on 32 vCPUs (AMD EPYC 9755, Intel Xeon).", "search for a molecule's low forms with the learned potential OrbMol-v2, 7 runs (2 to 7 atoms): 9 to 21 s each on 8 vCPUs (AMD EPYC, Intel Xeon).", "r²SCAN+rVV10 relaxation of a molecule in our DFT code, with the learned potential OrbMol-v2 choosing the steps, 7 runs (2 to 8 atoms): 10 to 37 s each on 16 vCPUs (AMD EPYC).", "r²SCAN+rVV10 single point of a molecule in our DFT code, with a search for lower electronic states, 7 runs (2 to 8 atoms): 29 to 117 s each on 8 vCPUs (AMD EPYC, Intel Xeon).", "rev-vdW-DF2 single point of a molecule in our DFT code, with a search for lower electronic states, 7 runs (2 to 8 atoms): 16 to 48 s each on 8 vCPUs (AMD EPYC, Intel Xeon).", "RPBE single point of a molecule in our DFT code, with a search for lower electronic states, 7 runs (2 to 8 atoms): 8 to 49 s each on 8 vCPUs (AMD EPYC, Intel Xeon).", "HSE06-D3(BJ) single point of a molecule in our DFT code, with a search for lower electronic states, 7 runs (2 to 8 atoms): 19 to 70 s each on 8 vCPUs (AMD EPYC, Intel Xeon).", "ωB97M-V single point of a molecule in our DFT code, with a search for lower electronic states, 6 runs (2 to 5 atoms): 63 to 215 s each on 8 vCPUs (AMD EPYC, Intel Xeon).", "ωB97M-V single point in our DFT code, with a search for lower electronic states, 2 runs (192 atoms): 1,727 to 2,219 s each on 16 vCPUs (AMD EPYC).", "a run of our DFT code that needed more memory (8 atoms): 151 s on 8 vCPUs (Intel Xeon).", "ωB97M-V single point of a molecule in our DFT code, with a search for lower electronic states (8 atoms): 226 s on 16 vCPUs (Intel Xeon).", "r²SCAN+rVV10 single point of the bulk crystal in our DFT code, with a search for lower electronic states (8 atoms): 4 s on 16 vCPUs (AMD EPYC).", "rev-vdW-DF2 single point of the bulk crystal in our DFT code, with a search for lower electronic states (8 atoms): 4 s on 16 vCPUs (AMD EPYC).", "RPBE single point of the bulk crystal in our DFT code, with a search for lower electronic states (8 atoms): 3 s on 16 vCPUs (AMD EPYC).", "HSE06-D3(BJ) single point of the bulk crystal in our DFT code, with a search for lower electronic states (8 atoms): 42 s on 16 vCPUs (AMD EPYC).", "ωB97M-V single point of the bulk crystal in our DFT code, with a search for lower electronic states (8 atoms): 23 s on one H200."]}